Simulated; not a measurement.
{"formula": "Mn2Te3", "space_group": "P6_3/mcm", "property": "optical response and colour of a metal", "method": {"name": "r²SCAN", "program": "dft", "known_error": "In our tests on 21 metals, its reflectance near 633 nm missed the measured one by 4 percentage points in the median, but by 19 to 28 in copper, TiN and AuAl₂, and in an earlier test by 38 in VN."}, "notes": ["The spectrum is that of independent particles, without local fields or spin–orbit coupling. The free electrons' damping isn't calculated, but taken as 0.1 eV. The transitions between bands are smeared by 0.1 eV, and their lifetimes, which would smooth peaks and dips, are left out.", "A reflectance is a flat surface's at normal incidence, and the colour is that of its mirror reflection in daylight. They and ε are means over polarisations. The film is free-standing and has that mean ε, and the sunlight is AM1.5G. The sphere is far smaller than the wavelength, and a value for a range is a mean over photon energy. The dip is the lowest clear local minimum from 390 to 750 nm, and its place is only rough.", "These are the figures of the magnetic order that is given, and can change much with that order. The plasma energy and colour can be far off if the moments are false.", "The lowest plasmon is taken as the first energy at which ε₁ rises through zero with an ε₂ under 2, or under 5 if that zero is sharp. The strongest peak of energy loss can lie far higher. Over 8 eV ε₁ often grazes zero, so the plasmon can be many eV wide, and another zero could have counted. Its energy hasn't been tested against measurement.", "The remaining notes are on the crystal's structure and ground state.", "r²SCAN can give a metal moments that are too large, or that the real one lacks, and can choose the wrong order.", "r²SCAN's large moments on Mn made several metals' volumes over 5% too large in our tests."], "caution": "The crystal's structure or ground state is in some doubt; see the notes after the results.", "values": {"unscreened_plasma_energy_of_free_electrons_eV": 2.68, "least_unscreened_plasma_energy_over_polarisations_eV": 2.42, "polarisation_of_plasmon_and_onset": "along c", "lowest_plasmon_eV": 17.17, "interband_onset_eV": null, "reflectance_percent": {"450 nm": 39, "550 nm": 40, "633 nm": 45, "650 nm": 47}, "permittivity_at_633_nm": {"ε1": -1.0, "ε2": 8.7}, "dip_in_reflectance": {"wavelength_nm": 390, "reflectance_percent": 30}, "interband_ε2": {"0.5 eV": 72, "0.75 eV": 49, "1 eV": 31, "1.25 eV": 20, "1.5 eV": 14, "2 eV": 8.6, "3 eV": 6.7, "5 eV": 5.9}, "plasmonic_quality_−ε1/ε2_at_633_nm": 0.12, "colour_CIELAB": {"L*": 70, "a*": 3, "b*": 3, "C*": 4}, "sunlight_absorbed_by_an_opaque_piece_percent": 47, "daylight_through_a_10_nm_film_percent": 43, "width_of_hyperbolic_range_eV": 0.0, "absorption_of_a_small_sphere_in_water_um2_per_um3": {"400 to 700 nm": 25, "700 to 1350 nm": 8.0}, "mean_interband_ε2_from_800_to_2500_nm": 34}, "structure": {"cell": {"a": 6.914, "c": 6.271}, "sites": [["Mn", "4d", "1/3", "2/3", 0], ["Te", "6g", 0.3212, 0, 0.25]], "relaxed_in": "r²SCAN", "starting_structure": "a calculated one from the Alexandria database"}, "ground_state": {"method": "r²SCAN", "program": "dft", "energy_above_hull_meV_per_atom": 74, "magnetic_order": "ferromagnetic"}, "notes_on_the_results": {"notes": ["The free electrons' plasma energy is 2.68 eV (2.4 across c and 3.1 along c). The plasmon is given for light polarised along c, where the crystal conducts best. That polarisation's ε₁ first rises through zero at 0.27 eV, but with an ε₂ of 127 that is too damped to count as a plasmon. The lowest zero that is sharp, or has little loss, is the plasmon at 17.17 eV.", "Up to 8 eV, the mean ε₂ of the transitions between bands has a local peak of 6.1 at 7.0 eV. For light polarised along c, the ε₂ of the transitions between bands is already over 1 at 0.3 eV, the lowest energy that is looked at, so no onset is given. A clear window, in which it stays under 1 just above the plasmon, is looked for only where the plasmon lies under 5 eV.", "At 633 nm, by axis, ε is 1.1 + 9.3i across c and −5.3 + 7.5i along c. Depending on the polarisation, it reflects 39% across c and 57% along c, a contrast of 18 points.", "Between 0.5 and 5 eV, a small sphere of it in water absorbs with its most prominent peak at 2.88 eV, where its cross-section for each volume is 33 μm² per μm³ and ε is 0.21 + 6.6i for the polarisation that absorbs most. By 5 eV that cross-section has risen further, to 62. The sphere's plasmon needs ε₁ near −3.5 and a small ε₂.", "From 4.14 eV to 4.77 eV, ε₁ is negative for one polarisation and positive for another, and that is the widest of several such stretches. But to count as hyperbolic it has to be larger in size than ε₂ in both, and no such range is 0.05 eV wide. Within that stretch it comes nearest at 4.48 eV, where ε is 1.5 + 7.1i across c and −0.64 + 6.0i along c.", "The remaining notes are on the crystal's structure and ground state.", "Another structure of this formula, one built by analogy with a form of Cr₂Te₃, in space group P-31c, lies 44 meV per atom below the crystal."]}, "run_times": {"this_property": ["r²SCAN single point with independent-particle optics (10 atoms, 392 k-points, 182 bands, k·p interpolation between the k-points, spin-polarised): 4.8 min on 4 vCPUs (Intel Xeon)."]}}